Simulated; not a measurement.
{"formula": "Ba2RhPd3Sb4", "space_group": "P-4m2", "property": "relaxed structure and formation energy", "method": {"name": "r²SCAN", "program": "dft", "known_error": "On compounds other than oxides and halides in our tests, it missed measured formation enthalpies by 0.06 eV per atom and volumes by 1.6% on average. Its competing phases and elements may have used any of our builds. Put on one zero, their energies agreed within 0.13 meV per atom in nine of ten, but about one magnetic run in fifty ended in another state."}, "notes": ["A learned potential took the relaxation's first steps, and DFT finished it. No distortion of lower symmetry was looked for, except any that an order of spins or orbitals brings, so the crystal may be unstable against one.", "The values with spin–orbit coupling rest on a further run, with no atom moved. All the others leave it out.", "The hull is built from a list of measured and predicted phases of these elements, in the same method. Most of those were relaxed by a learned potential and then loosely by DFT, which in a few left the potential's cell as it was.", "In our tests the cohesive energies of 22 transition metals missed by 0.4 eV per atom on average, and a compound carries its elements' errors in proportion.", "The states at the Fermi level are averaged over about 0.1 eV.", "A label such as Pd1 counts that element's sites, in the structure's order.", "Our list of phases has no other structure of this formula, so none was compared."], "values": {"formation_energy_eV_per_atom": -0.831, "energy_above_hull_meV_per_atom": 23, "cohesive_energy_eV_per_atom": 4.03, "band_gap_eV": 0.0, "states_at_fermi_level_per_eV_per_atom": 0.56, "unenhanced_sommerfeld_coefficient_mJ_per_K2_per_mol_of_atoms": 1.31, "density_g_per_cm3": 8.08, "volume_Å3_per_atom": 24.33, "magnetic_order": "none", "formation_energy_with_spin_orbit_eV_per_atom": -0.827, "band_gap_with_spin_orbit_eV": 0.0, "states_at_fermi_level_with_spin_orbit_per_eV_per_atom": 0.56, "dimensions_of_bonding": 3, "is_polar": false, "nearest_neighbours_Å": {"Pd–Sb": 2.69, "Rh–Sb": 2.69, "Ba–Rh": 3.56}, "neighbours": {"Ba": "2 Rh at 3.56 Å, 6 Pd (2 at 3.56 and 4 at 3.63 Å) and 9 Sb (4 at 3.62, 4 at 3.64 and 1 at 3.91 Å)", "Rh": "4 Sb at 2.69 Å, 4 Pd at 3.36 Å and 4 Ba at 3.56 Å", "Pd1": "4 Sb at 2.69 Å, 4 Rh at 3.36 Å and 4 Ba at 3.56 Å", "Pd2": "5 Sb (4 at 2.74 and 1 at 2.76 Å) and 4 Ba at 3.63 Å", "Sb1 and Sb2": "4 Pd at 2.74 Å, 4 Sb at 3.36 Å and 4 Ba at 3.62 Å", "Sb3": "2 Rh at 2.69 Å, 3 Pd (2 at 2.69 and 1 at 2.76 Å) and 5 Ba (4 at 3.64 and 1 at 3.91 Å)"}, "lowest_mixture_of_other_formulas": [{"formula": "BaPd2Sb2", "space_group": "P4/nmm", "share_of_atoms": 0.5, "formation_energy_eV_per_atom": -0.866, "structure_is_from": "the Materials Project"}, {"formula": "BaRhPdSb2", "space_group": "P4/nmm", "share_of_atoms": 0.5, "formation_energy_eV_per_atom": -0.842, "structure_is_from": "OQMD"}], "energy_above_that_mixture_meV_per_atom": 23}, "structure": {"cell": {"a": 4.755, "c": 10.759}, "sites": [["Ba", "2g", 0, 0.5, 0.2467], ["Rh", "1a", 0, 0, 0], ["Pd", "1b", 0.5, 0.5, 0], ["Pd", "2g", 0, 0.5, 0.6261], ["Sb", "1c", 0.5, 0.5, 0.5], ["Sb", "1d", 0, 0, 0.5], ["Sb", "2g", 0, 0.5, 0.8828]], "relaxed_in": "r²SCAN", "before_relaxation": {"source": "a calculated one from the Alexandria database", "space_group": "P-4m2", "cell": {"a": 4.773, "c": 10.858}, "sites": [["Ba", "2g", 0, 0.5, 0.246], ["Rh", "1a", 0, 0, 0], ["Pd", "1b", 0.5, 0.5, 0], ["Pd", "2g", 0, 0.5, 0.6272], ["Sb", "1c", 0.5, 0.5, 0.5], ["Sb", "1d", 0, 0, 0.5], ["Sb", "2g", 0, 0.5, 0.8816]]}}, "notes_on_the_results": {"notes": ["The formation energy is relative to bcc Ba, fcc Rh, fcc Pd (ferromagnetic in r²SCAN, unlike the real metal; the moments lower that metal by about 10 meV per Pd atom) and rhombohedral Sb.", "No lower state came from starting with parallel or opposed spins."]}, "run_times": {"relaxation_and_ground_state": ["The learned potential PET-MAD, first guess at the structure, which DFT may not use (10 atoms): 12 s on 4 vCPUs (AMD EPYC).", "r²SCAN single point, 8 runs: from 13 s (10 atoms, 128 k-points, light settings) to 81 s (20 atoms, 64 k-points, spin-polarised, light settings) on 4 vCPUs (AMD EPYC), summing to 4.4 min.", "r²SCAN single point (20 atoms, 64 k-points, spin-polarised, light settings): 30 s on 16 vCPUs (AMD EPYC).", "r²SCAN relaxation (10 atoms, 192 k-points, 5 steps): 14 s on 16 vCPUs (AMD EPYC).", "r²SCAN single point with band energies (10 atoms, 192 k-points, bands at 93 k-points): 17 s on 16 vCPUs (AMD EPYC).", "r²SCAN single point with density of states (10 atoms, 72 k-points, 576-point k-mesh for the density of states): 37 s on 4 vCPUs (AMD EPYC).", "r²SCAN+SOC single point with density of states (10 atoms, 72 k-points, 576-point k-mesh for the density of states): 26 s on 16 vCPUs (AMD EPYC).", "Together these used 44 vCPU-minutes."]}}